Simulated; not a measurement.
{"formula": "Mg5MnSe6", "space_group": "C2/m", "property": "band gap and magnetic moments under pressure", "method": {"name": "r²SCAN, from cells of slightly less and more volume with the shape and atoms relaxed, at 0 K", "program": "dft", "known_error": "In our tests of r²SCAN on nine mostly stiff crystals without moments, the gap's dE/d ln V was on average 1.0 eV from the measured one and its dE/dP 7 meV per GPa, though a soft crystal's error per GPa can be many times that, and those tests say nothing of a magnet's slopes."}, "notes": ["The remaining notes are on the crystal's structure and ground state.", "r²SCAN can choose the wrong magnetic order, or give one to a crystal that really has none."], "caution": "Some of these results are doubtful; see the notes after them.", "structure": {"cell": {"a": 6.698, "b": 11.601, "c": 6.698, "beta": 109.46}, "sites": [["Mg", "2a", 0, 0, 0], ["Mg", "4g", 0, 0.3337, 0], ["Mg", "4h", 0, 0.1668, 0.5], ["Mn", "2d", 0, 0.5, 0.5], ["Se", "4i", 0.2504, 0, 0.7493], ["Se", "8j", 0.2495, 0.3336, 0.7495]], "relaxed_in": "r²SCAN", "starting_structure": "a calculated one from the Alexandria database"}, "values": {"gap_slope_with_pressure_meV_per_GPa": 8.6, "gap_slope_with_log_volume_eV": -0.58, "least_direct_gap_slope_with_log_volume_eV": -0.59, "log_moment_slope_with_log_volume": 0.04, "hydrostatic_bulk_modulus_GPa": 67.3}, "ground_state": {"method": "r²SCAN", "program": "dft", "energy_above_hull_meV_per_atom": 20, "band_gap_eV": 2.13, "magnetic_order": "antiferromagnetic"}, "notes_on_the_results": {"notes": ["With 2% less and more volume (steps of 0.02 in ln V), and the shape and atoms relaxed, in the same magnetic order, the pressure changes by +1.40 and −1.29 GPa, which is a bulk modulus of 67.3 GPa. Each 1% of volume changes a by 0.33%, b by 0.34% and c by 0.33%, and the angles too.", "The r²SCAN gap changes by +11 meV when squeezed and by −12 meV when stretched, so dE/d ln V is −0.58 eV and dE/dP is 8.6 meV per GPa.", "The gap stays direct, so the least direct gap has nearly the same slope.", "The integral of the spin density's size, which is 0.42 μB per atom, changes by −0.08% when squeezed and by +0.08% when stretched, so d ln m/d ln V is 0.04.", "A slope of under 1 eV in the volume is within the method's error, so even its sign is unsure.", "The remaining notes are on the crystal's structure and ground state.", "Without a U, the gap in r²SCAN of a compound with moments on an open d shell can be several times too narrow."]}, "run_times": {"this_property": ["r²SCAN relaxation in a fixed cell, 9 runs (24 atoms, 90 k-points, spin-polarised): from 38 s (1 step) to 65 s (2 steps) on 16 vCPUs (AMD EPYC), summing to 7.3 min.", "r²SCAN single point with band energies, 3 runs (24 atoms, 90 k-points, spin-polarised): from 41 s (bands at 45 k-points) to 62 s (bands at 57 k-points) on 16 vCPUs (AMD EPYC), summing to 2.7 min.", "Together these used 2.7 vCPU-hours."]}}